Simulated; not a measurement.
{"step": "CH2NH2* → CHNH2* + H*", "face": "ScSi(010)", "about": "Part of a network of reactions for the thermal atomic layer deposition of ScSi on itself. The slab was cut from the crystal at rev-vdW-DF2's lattice (a = 3.975, b = 9.870, c = 3.658 Å), and is 7.6 Å thick, with its lowest 50% of atoms held and Sc and Si outermost. In rev-vdW-DF2 it had the lowest surface energy of 26 endings of 9 low-index faces that aren't polar, each in its smallest cell, at chemical potentials midway between those of the film's equilibria with its two neighbouring solids. In rev-vdW-DF2's tests of this slab with Cl, CO and an adatom, a finer k-mesh than the energies' moved an energy of adsorption by up to 0.01 eV (0.6%), a wider cell (where the site was the same) by 0.007 eV (0.3%), and more held layers by 0.02 eV (1.1%), where the percentages are of those energies' mean size. Its low work function can bring the program's warning of density in the vacuum, but 7.5 Å more vacuum moved the energies of HN(CH₃)₂, CH₃ and Br by at most 0.001 eV (0.1% of their binding).", "method": "Plane-wave PAW DFT in our DFT code. rev-vdW-DF2 made the structures and vibrations, from starts that learned potentials proposed, and r²SCAN+rVV10, optB88-vdW and RPBE are single points on those structures. optB88-vdW is close kin to rev-vdW-DF2, so their agreement shows little, and RPBE has no dispersion, so it binds large fragments too weakly. A star marks what is adsorbed. Each fragment is alone in its cell on a clean face, where a film that grows is crowded and rough. Energies are electronic, with no zero-point energy unless they say so. The slab is Sc32Si32, with its lowest 32 atoms held, in a cell of 1.16 nm² by 25 Å, with a dipole correction. Its k-mesh is 2×2 shifted for structures and 3×3 for energies, which are extrapolated from a Gaussian smearing of 0.2 eV. Each energy had a search for lower electronic states. rev-vdW-DF2's also tested for a magnet, and the other methods have spin only where it found one. Wavenumbers are with the slab held still, so by the reduced mass the stretch of a bond to one of its atoms is too low, by up to about half where that atom is much the lighter. Reactants and products are each at their lowest found, and apart, from runs that aren't among those timed here. Atoms count as bonded within 1.22 times the sum of their covalent radii plus 0.1 Å, and hollows of different stacking aren't told apart.", "search": "The learned potential PET-MAD began 18 scans and 40 guesses with the bonds half made, and refined the lowest, which it also tried at 24 other places. Another learned potential climbed from 32 copies of the lowest tops. DFT tried 2 of the lowest paths, and a lower one may exist. Moves between sites and conformers are taken to be faster than the step. One calculator jumped between all these structures, which is the likely cause of any warning on its trajectory's energy.", "known_errors": ["Against 15 barriers of small molecules on Ru, Rh, Ir and NiAl, derived from measurements (three are those of functionals that match molecular beams, one of them RPBE), the mean absolute error was 0.41 eV (46% of the mean size) in rev-vdW-DF2, 0.50 (55%) in r²SCAN+rVV10, 0.35 (39%) in optB88-vdW and 0.16 (18%) in RPBE. On average rev-vdW-DF2 put the 7 from the gas 0.56 eV (77%) too low, the 5 splittings on the surface 0.29 eV (31%) too low and the 3 recombinations 0.28 eV (22%) too high. In rev-vdW-DF2, 29 differences between them of over 0.2 eV (0.87 on average) were 58% off, and 86% had the right sign. So rev-vdW-DF2 missed our pass mark (0.2 eV and 25%, with differences under 50% off and 85% right in sign). RPBE met it. Trends between faces are barely tested. No measured case had a halogen, a precursor or a large ligand, or was on Mo or a silicide.", "A random 162 steps were searched again on PET-MAD alone, about three times as hard and from another seed. In rev-vdW-DF2 its top was over 0.1 eV lower (about 14% of a typical barrier) in 24, and that much higher in 11. Only 10 of the lower ones were converged saddles that lead to the products, and those were at most 0.5 eV lower.", "As a test of the program alone, VASP made r²SCAN+rVV10 single points on the same structures for 1099 steps of smaller fragments without spin. Its barriers differed from our DFT code's by a mean 0.004 eV (0.6% of their mean size), and by at most 0.03."], "outcome": "The top is a saddle that was converged on DFT's forces, with a negative curvature along its mode. DFT relaxations from its two sides gave the structures before and after it. Those could stop at 0.05 eV/Å, so either may be a shelf and no true minimum.", "top_above_the_reactants_eV": {"rev-vdW-DF2": 1.57, "r²SCAN+rVV10": 1.76, "optB88-vdW": 1.63, "RPBE": 1.75, "range": "0.19 eV, 11% of their mean size (0.19 eV without RPBE)"}, "reaction_energy_eV": {"rev-vdW-DF2": 0.68, "r²SCAN+rVV10": 0.77, "optB88-vdW": 0.69, "RPBE": 0.84, "range": "0.16 eV, 21% of their mean size (0.09 eV without RPBE)", "signs": "agree"}, "rates": {"about": "By transition-state theory, at kT/h over the highest in free energy of the top and the two sides, with no tunnelling, diffusion or count of equivalent paths. Where two fragments meet, a constant is per site, and is to be multiplied by both coverages. The adsorbate's atoms vibrate harmonically on a rigid slab, with imaginary modes and those under 50 cm⁻¹ raised to that, which understates the entropy of what is loosely bound.", "°C": [200, 300, 400], "forward": {"rev-vdW-DF2_zero_point_change_to_the_top_eV": -0.22, "rev-vdW-DF2_prefactor_over_the_top_at_300_°C_per_s": "5.0e+12", "log10_rate_constant_per_s": {"rev-vdW-DF2": [-1.7, 0.9, 2.7], "r²SCAN+rVV10": [-3.8, -0.9, 1.2], "optB88-vdW": [-2.3, 0.4, 2.3], "RPBE": [-3.6, -0.7, 1.3], "range": [2.1, 1.8, 1.5], "range_without_RPBE": [2.1, 1.8, 1.5]}}, "backward": {"rev-vdW-DF2_zero_point_change_to_the_top_eV": -0.08, "rev-vdW-DF2_prefactor_over_the_top_at_300_°C_per_s": "1.1e+13", "log10_rate_constant_per_s": {"rev-vdW-DF2": [4.4, 5.9, 7.1], "r²SCAN+rVV10": [3.2, 5.0, 6.2], "optB88-vdW": [3.8, 5.5, 6.7], "RPBE": [4.2, 5.8, 6.9], "range": [1.2, 0.9, 0.9], "range_without_RPBE": [1.2, 0.9, 0.9]}}}, "in_rev-vdW-DF2": {"apart": {"CH2NH2*": "C to 1 Sc; N to 1 Sc", "CHNH2*": "C to 2 Sc and 1 Si; N to 1 Sc", "H*": "H to 2 Sc"}, "along_the_path": {"before": {"eV_against_the_top_on_the_structures_mesh": -1.53, "parting_C1–H3_Å": 1.11, "bonded": "C to 2 Sc; N to 1 Sc"}, "top": {"eV_against_the_top_on_the_structures_mesh": 0.0, "parting_C1–H3_Å": 1.93, "bonded": "C to 2 Sc; H to 1 Sc; N to 1 Sc"}, "after": {"eV_against_the_top_on_the_structures_mesh": -0.38, "parting_C1–H3_Å": 3.02, "bonded": "C to 2 Sc; H to 2 Sc; N to 1 Sc"}}, "at_the_top": {"bonds_to_the_slab_Å": {"C1–Sc(s)": [2.16, 2.5], "H3–Sc(s)": [2.01], "N4–Sc(s)": [2.35]}, "own_bonds_Å": {"C1–H2": 1.11, "C1–N4": 1.41, "N4–H5": 1.02, "N4–H6": 1.04}, "bader_charge_e": -1.02, "bader_charges_e": {"C1": -0.16, "H2": -0.02, "H3": -0.39, "N4": -1.16, "H5": 0.36, "H6": 0.33}, "work_function_eV": {"clean": 2.93, "with_it": 2.79}, "d_band_centre_of_the_bonded_atoms_when_clean_eV": 1.38, "largest_move_of_a_slab_atom_Å": 0.29, "wavenumbers_cm-1": "847i 118 191 265 280 322 462 506 654 770 984 1078 1134 1268 1503 2856 3067 3396", "structure_Å": "C1 0.00 0.00 1.82; H2 -0.81 0.25 2.53; H3 0.40 -1.82 1.31; N4 1.23 0.49 2.30; H5 1.32 0.73 3.29; H6 2.03 -0.09 1.97; Sc(s) -1.02 -0.96 0.18; Sc(s) 1.11 1.54 0.20"}}, "run_times": ["a search for a fragment's poses with the learned potential PET-MAD (70 atoms): 208 s on 16 vCPUs (Intel Xeon).", "a search for a step's saddles with the learned potential PET-MAD (70 atoms): 681 s on 16 vCPUs (AMD EPYC).", "rev-vdW-DF2 search for a saddle and its ends in our DFT code, with the learned potential PET-MAD choosing the steps, 2 runs (70 atoms): 163 to 384 s each on 16 vCPUs (AMD EPYC, Intel Xeon).", "rev-vdW-DF2 relaxation of a slab in our DFT code (64 atoms): 66 s on 16 vCPUs (Intel Xeon).", "rev-vdW-DF2 single point on a slab in our DFT code, with a search for lower electronic states, 3 runs (64 to 70 atoms): 26 to 294 s each on 16 vCPUs (AMD EPYC, Intel Xeon).", "r²SCAN+rVV10 single point on a slab in our DFT code, with a search for lower electronic states, 2 runs (64 to 70 atoms): 93 to 99 s each on 16 vCPUs (AMD EPYC).", "optB88-vdW single point on a slab in our DFT code, with a search for lower electronic states, 2 runs (64 to 70 atoms): 34 to 46 s each on 16 vCPUs (AMD EPYC).", "RPBE single point on a slab in our DFT code, with a search for lower electronic states, 2 runs (64 to 70 atoms): 37 to 48 s each on 16 vCPUs (AMD EPYC, Intel Xeon).", "searches for saddles and their ends with a learned potential, and not DFT (70 atoms): 6 s on one shared H100.", "rev-vdW-DF2 force constants of an adsorbate by finite differences in our DFT code (70 atoms): 422 s on 16 vCPUs (AMD EPYC)."]}